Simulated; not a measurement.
{"film": "amorphous SiOₓ with x = 1.5", "guest": "Re", "method": "Plane-wave PAW DFT in our DFT code, at Γ, in fixed periodic cells with one added atom of the guest. Many starts were proposed by a learned potential, and r²SCAN found every structure here, with a cutoff of 330 eV, coarse grids and a held total spin. Energies are single points at those structures, with a free spin and the program's search for lower electronic states, in r²SCAN, r²SCAN+rVV10 and PBEsol at 570 eV, and in HSE06 and DD-PBE0 at 510 eV. (The cutoffs are smooth, and the program's warnings quote their upper ends, 10% higher.) Another method may prefer another site, spin or path than r²SCAN's. DD-PBE0 is PBE0 with 1/ε∞ of exact exchange, here 0.39. A full shell with a wide gap was tested for a magnetic state only in r²SCAN. There is no spin–orbit coupling, and no thermal or zero-point term. A cell's highest filled and lowest empty Kohn–Sham levels are given where they lie at the guest, shifted for its images, which can put them outside the gap.", "cells": "The film is modelled by 5 periodic cells, with no surface, which were chosen from 12 for a low energy and a wide gap. Each was built from chosen groups, with no dangling bond, by Wooten, Winer and Weaire's bond switching on our own rough springs, at a chosen 2.2 g/cm³, so its chemistry is assumed, and a deposited film has more defects. The learned potential PET-MAD-S 1.6 then relaxed each, with or without a brief anneal, and kept whichever of 60 or more local disturbances lowered it, and r²SCAN+rVV10 relaxed it to zero stress. This record uses 2 of them.", "check_against_measurements": "We found no measured energy of solution or charge level to check these against. Ten ions' bonds in silica, two silicate glasses and As₂Se₃ were a mean of 3.7% from those in X-ray absorption, and mostly too long, which missed our mark of 3%. The measured ions have compensating charges nearby, which these lack, and six are in a glass of another composition.", "known_errors": "Cells scatter by a median 0.14 eV, and in 10 trials another seed's first search moved the stablest energy by a mean of 0.15 eV (each about 6% of a typical one), and at worst by 0.65 eV. In cells four times as large, 9 energies at charge +1 moved by a mean of 0.02 eV (about 1%), 16 at +2 by 0.10 eV (2%), and 10 at higher charges by 0.25 eV (5%), and at worst by 0.53 eV. About a tenth of charged sites have a potential that is centred away from the guest, and can be further off. VASP's r²SCAN, at the same structures, differed from 21 energies of solution by a mean of 0.04 eV (1.5%). A search twice as hard found a site over 0.1 eV lower for 16 of 81 charges, and ended that much higher for 3. Real films have rarer and deeper sites, and other defects, than a few small cells do, and their density may differ.", "film_alone": {"atoms_in_a_cell": {"Si": 44, "O": 66}, "density_g_per_cm3": 2.22, "r²SCAN_permittivity_at_Γ_as_a_median_of_three_cells": {"static": 4.45, "optical": 2.58}, "gap_at_Γ_eV": {"r²SCAN": 3.25, "r²SCAN+rVV10": 3.2, "PBEsol": 2.83, "HSE06": 4.02, "DD-PBE0": 5.84}}, "definitions": "An energy of solution is that of moving one atom from its own crystal (hcp Re, relaxed in each semilocal method on a dense mesh), or from the vacuum, to the lowest site found in a cell. Any electrons go to or from the middle of that method's gap. A real contact sets another Fermi level, and each eV higher adds the charge × 1 eV, so a negative energy needn't mean that the metal dissolves. A charge is the whole cell's, and needn't be the guest's oxidation state. Its images are corrected by Kumagai and Oba's scheme. Charges from 0 to +3 were tried. A learned potential relaxed over 100 starts in a cell, in its voids and its bonds, and at each charge r²SCAN relaxed the lowest few and some others. The guest replaces no atom, so a slow reaction with the film could end lower. A charge has values only if r²SCAN leaves no loose electron, hole or spin in the film in at least half of the cells, though the film's own bonds may take up or give a pair of electrons. A level under 0 or over the gap lies in a band. Two of the film's atoms count as bonded up to 0.33 Å over their covalent radii's sum, unless both are Si, Ge, B or P and they share two or more N, O or C neighbours. A bond is listed as broken or made only if their distance also changes by over 0.5 Å, and a metal's contacts with metals, Si or Ge aren't listed.", "stablest_charge_at_mid-gap": {"r²SCAN": "0", "r²SCAN+rVV10": "0", "PBEsol": "0", "HSE06": "0", "DD-PBE0": "0"}, "its_mean_energy_of_solution_eV": {"from_its_crystal": {"r²SCAN": 3.13, "r²SCAN+rVV10": 3.14, "PBEsol": 3.03}, "from_the_free_atom": {"r²SCAN": -4.37, "r²SCAN+rVV10": -4.82, "PBEsol": -5.76, "HSE06": -3.69, "DD-PBE0": -3.19}}, "references'_moments_μB": {"the_free_atom": 5.0}, "mean_charge_levels_over_the_valence_edge_eV": {"r²SCAN": {"+3/+2": -1.65, "+2/+1": -0.57, "+1/0": 0.92}, "r²SCAN+rVV10": {"+3/+2": -1.64, "+2/+1": -0.57, "+1/0": 0.9}, "PBEsol": {"+3/+2": -1.63, "+2/+1": -0.87, "+1/0": 0.79}, "HSE06": {"+3/+2": -1.15, "+2/+1": -0.29, "+1/0": 1.42}, "DD-PBE0": {"+3/+2": -0.23, "+2/+1": 0.65, "+1/0": 2.38}}, "methods_agree_on": {"the_stablest_charge": true, "the_sign_from_its_crystal": true, "the_sign_from_the_free_atom": true}, "by_charge": {"0": {"mean_from_its_crystal_eV": {"r²SCAN": 3.13, "r²SCAN+rVV10": 3.14, "PBEsol": 3.03}, "mean_from_the_free_atom_eV": {"r²SCAN": -4.37, "r²SCAN+rVV10": -4.82, "PBEsol": -5.76, "HSE06": -3.69, "DD-PBE0": -3.19}, "r²SCAN_lowest_sites": {"cell 1": {"from_its_crystal_eV": 3.08, "film's_bonds_changed": {"broken": {"Si–Si": 3, "Si–O": 2}, "made": {"Si–O": 4}}, "neighbours_Å": "Si 2.25, Si 2.29, Si 2.32, Si 2.42, Si 2.48, Si 2.51", "cell's_moment_μB": 1.0, "guest's_Hirshfeld_moment_μB": 0.47, "highest_filled_level": {"over_the_film's_valence_edge_eV": 0.91, "share_on_the_guest": 0.36}, "lowest_empty_level": {"over_the_film's_valence_edge_eV": 1.86, "share_on_the_guest": 0.35}, "atoms_within_3.6_Å_of_the_guest_xyz": "Si 0.51 1.60 1.49; Si 1.57 -0.84 1.43; Si -1.41 0.02 -1.84; Si -0.15 2.13 -1.14; Si 1.74 -0.95 -1.50; Si -1.77 -1.23 1.28; O -1.33 1.73 -2.51; O -0.32 1.95 2.82; O -3.24 -1.16 0.43; O 1.10 -1.69 -2.85; O 1.76 2.63 1.49; O -1.03 3.34 -0.37; O 2.70 -2.20 -0.85"}, "cell 2": {"from_its_crystal_eV": 3.18, "film's_bonds_changed": {"broken": {"Si–Si": 3}}, "neighbours_Å": "Si 2.21, Si 2.25, O 2.35, Si 2.40, Si 2.47", "cell's_moment_μB": 1.0, "guest's_Hirshfeld_moment_μB": 0.42, "highest_filled_level": {"over_the_film's_valence_edge_eV": 0.85, "share_on_the_guest": 0.31}, "lowest_empty_level": {"over_the_film's_valence_edge_eV": 1.95, "share_on_the_guest": 0.34}, "atoms_within_3.6_Å_of_the_guest_xyz": "Si 0.39 -1.99 -0.87; Si -0.93 0.44 -2.00; O 2.15 0.79 0.52; Si 0.14 -1.30 2.01; Si -2.42 -0.38 0.32; Si 2.15 -0.06 1.99; O -0.90 2.90 0.29; O -1.59 1.94 -2.18; O -0.44 2.03 2.67; O -0.67 -3.18 -1.03; O -2.85 -0.42 1.94; O 1.73 -2.62 -1.50; O -1.50 -0.51 -3.18"}}}, "+1": {"mean_from_its_crystal_eV": {"r²SCAN": 3.83, "r²SCAN+rVV10": 3.85, "PBEsol": 3.65}, "mean_from_the_free_atom_eV": {"r²SCAN": -3.67, "r²SCAN+rVV10": -4.11, "PBEsol": -5.13, "HSE06": -3.09, "DD-PBE0": -2.66}, "r²SCAN_lowest_sites": {"cell 1": {"from_its_crystal_eV": 3.98, "charge_correction_in_that_eV": 0.34, "film's_bonds_changed": {"broken": {"Si–Si": 3, "Si–O": 2}, "made": {"Si–O": 4}}, "neighbours_Å": "Si 2.26, Si 2.29, Si 2.36, Si 2.44, Si 2.48, Si 2.60", "cell's_moment_μB": 0, "highest_filled_level": {"over_the_film's_valence_edge_eV": -0.52, "share_on_the_guest": 0.27}, "lowest_empty_level": {"over_the_film's_valence_edge_eV": 0.72, "share_on_the_guest": 0.38}, "atoms_within_3.6_Å_of_the_guest_xyz": "Si 0.74 1.61 1.40; Si 1.52 -0.88 1.48; Si -1.39 -0.01 -1.90; Si -0.06 2.10 -1.23; Si 1.77 -0.86 -1.50; Si -1.77 -1.41 1.29; O -1.27 1.68 -2.54; O -0.18 1.95 2.67; O 1.08 -1.61 -2.80; O -0.94 3.26 -0.41; O -3.18 -1.24 0.38; O 2.71 -2.10 -0.82; O 1.96 2.63 1.35; O -2.16 -0.72 2.77"}, "cell 2": {"from_its_crystal_eV": 3.68, "charge_correction_in_that_eV": 0.31, "film's_bonds_changed": {"broken": {"Si–Si": 2}}, "neighbours_Å": "Si 2.22, Si 2.29, Si 2.30, O 2.31, Si 2.60", "cell's_moment_μB": 0, "lowest_empty_level": {"over_the_film's_valence_edge_eV": 1.06, "share_on_the_guest": 0.35}, "atoms_within_3.6_Å_of_the_guest_xyz": "Si 0.35 -1.95 -1.01; Si -0.17 -1.34 1.85; Si -1.15 0.47 -1.94; O 2.11 0.93 0.23; Si -2.57 -0.30 0.27; Si 2.04 0.03 1.65; O -0.99 3.06 0.21; O -0.55 2.11 2.55; O -0.77 -3.06 -1.18; O -1.60 2.01 -2.20; O 1.65 -2.56 -1.70; O -3.01 -0.27 1.87; O 0.75 -2.62 2.28; O -1.73 -0.46 -3.12"}}}, "+2": {"mean_from_its_crystal_eV": {"r²SCAN": 6.02, "r²SCAN+rVV10": 6.02, "PBEsol": 5.94}, "mean_from_the_free_atom_eV": {"r²SCAN": -1.48, "r²SCAN+rVV10": -1.94, "PBEsol": -2.85, "HSE06": -0.79, "DD-PBE0": -0.39}, "r²SCAN_lowest_sites": {"cell 1": {"from_its_crystal_eV": 5.97, "charge_correction_in_that_eV": 1.28, "film's_bonds_changed": {"broken": {"Si–Si": 2, "Si–O": 1}, "made": {"Si–O": 3}}, "neighbours_Å": "O 2.16, Si 2.30, Si 2.38, Si 2.40, Si 2.40", "cell's_moment_μB": 1.0, "guest's_Hirshfeld_moment_μB": 0.63, "lowest_empty_level": {"over_the_film's_valence_edge_eV": -0.33, "share_on_the_guest": 0.48}, "atoms_within_3.6_Å_of_the_guest_xyz": "O 1.16 1.05 1.48; Si -1.93 -0.91 -0.85; Si -1.08 1.72 -1.23; Si -0.37 -1.80 1.54; Si 1.12 -1.63 -1.36; Si 0.35 0.13 2.66; O 0.40 2.18 -1.68; O 2.32 -0.76 -2.02; O -1.83 2.71 -0.15; O 1.89 -2.77 -0.42; O -0.84 1.05 3.24; O -2.15 -1.96 -2.05; O -3.18 -1.57 0.44; O 0.41 -2.52 -2.52"}, "cell 2": {"from_its_crystal_eV": 6.07, "charge_correction_in_that_eV": 0.93, "film's_bonds_changed": {"broken": {"Si–Si": 2}}, "neighbours_Å": "Si 2.22, Si 2.29, Si 2.29, O 2.32, Si 2.60", "cell's_moment_μB": 1.0, "atoms_within_3.6_Å_of_the_guest_xyz": "Si 0.35 -1.94 -1.03; Si -0.16 -1.34 1.85; Si -1.15 0.46 -1.93; O 2.11 0.93 0.22; Si -2.57 -0.30 0.28; Si 2.05 0.03 1.65; O -0.96 3.05 0.19; O -0.52 2.11 2.53; O -1.60 2.00 -2.21; O -0.76 -3.06 -1.24; O 1.66 -2.54 -1.71; O 0.75 -2.62 2.28; O -3.01 -0.29 1.88; O -1.75 -0.48 -3.10"}}}, "+3": {"mean_from_its_crystal_eV": {"r²SCAN": 9.29, "r²SCAN+rVV10": 9.26, "PBEsol": 8.98}, "mean_from_the_free_atom_eV": {"r²SCAN": 1.79, "r²SCAN+rVV10": 1.3, "PBEsol": 0.19, "HSE06": 2.37, "DD-PBE0": 2.76}, "r²SCAN_lowest_sites": {"cell 1": {"from_its_crystal_eV": 8.99, "charge_correction_in_that_eV": 2.88, "film's_bonds_changed": {"broken": {"Si–Si": 3, "Si–O": 1}, "made": {"Si–O": 3}}, "neighbours_Å": "O 2.15, Si 2.31, Si 2.36, Si 2.44, Si 2.46, Si 2.47", "cell's_moment_μB": 0, "lowest_empty_level": {"over_the_film's_valence_edge_eV": -1.23, "share_on_the_guest": 0.36}, "atoms_within_3.6_Å_of_the_guest_xyz": "O 1.11 1.32 1.28; Si -0.44 -1.86 1.30; Si -2.02 -0.84 -0.88; Si -1.10 1.83 -1.19; Si 1.14 -1.67 -1.40; Si 0.27 0.43 2.42; O 0.40 2.16 -1.68; O 2.27 -0.71 -2.02; O -1.85 2.83 -0.14; O 1.91 -2.82 -0.51; O -0.90 1.23 3.13; O -2.16 -1.79 -2.16; O 0.36 -2.45 -2.58; O -3.23 -1.52 0.38"}, "cell 2": {"from_its_crystal_eV": 9.6, "charge_correction_in_that_eV": 2.89, "film's_bonds_changed": {"broken": {"Si–Si": 2}, "made": {"Si–O": 1}}, "neighbours_Å": "Si 2.27, Si 2.30, Si 2.35, O 2.44, O 2.46, Si 2.62, O 2.77", "cell's_moment_μB": 0, "lowest_empty_level": {"over_the_film's_valence_edge_eV": -0.85, "share_on_the_guest": 0.41}, "atoms_within_3.6_Å_of_the_guest_xyz": "Si 1.90 0.57 1.10; Si 1.70 -0.84 -1.30; Si -0.08 1.61 -1.70; O -1.84 1.00 1.25; O 0.17 -1.89 1.56; Si -0.58 1.06 2.33; O -1.33 -1.59 -1.83; O -2.20 -1.96 0.56; Si -2.75 1.43 -0.05; O -2.99 0.11 -0.92; Si -2.69 -1.47 -0.92; O 2.39 -0.61 2.11; Si -0.96 -2.97 0.95; O 1.27 -2.11 -2.18; Si -0.19 -2.79 -1.87; O -0.49 1.20 -3.23; Si 1.69 -2.08 2.24; O -0.27 -3.52 -0.43; O 3.20 -0.39 -1.56"}}}}, "doubts": ["Some of these results are doubtful; see the notes after them."], "notes_on_the_results": {"doubts": ["No lower charge than the stablest was tried.", "At charge +2 in cell 1, the film ends 0.16 eV lower in r²SCAN once the guest is taken out again, and that gain isn't counted.", "At charge +2 in cell 2, in r²SCAN, r²SCAN+rVV10, PBEsol, HSE06 and DD-PBE0, a hole lies in the film, or in a new bond between its anions.", "At charge +3 in cell 1, the film ends 0.16 eV lower in r²SCAN once the guest is taken out again, and that gain isn't counted."]}, "run_times": ["the guest's starting places, by geometry alone, 2 runs: 9 to 10 s each on 4 vCPUs (AMD EPYC 9755).", "relaxations with a learned potential, and not DFT, 16 runs (111 atoms): 3 to 23 s each on one shared H100.", "relaxations at each charge, in r²SCAN at the searches' cutoff, in our DFT code, 2 runs (111 atoms): 204 to 269 s each on one H100.", "single points in r²SCAN, then r²SCAN+rVV10, then PBEsol, with the search for lower states, in our DFT code, 10 runs (110 to 111 atoms): 56 to 503 s each on 8 vCPUs (AMD EPYC, AMD EPYC 9755).", "single points in HSE06, then DD-PBE0, with the search for lower states, in our DFT code, 2 runs (110 atoms): 13 to 14 s each on one H200.", "relaxations at each charge, in r²SCAN at the searches' cutoff, in our DFT code, 2 runs (111 atoms): 880 to 1,432 s each on 4 vCPUs (AMD EPYC 9755).", "single points in HSE06, then DD-PBE0, with the search for lower states, in our DFT code, 8 runs (111 atoms): 24 to 48 s each on one H100.", "relaxations of the film with the guest taken out, in r²SCAN at the searches' cutoff, in our DFT code, 2 runs (110 atoms): 399 to 588 s each on 4 vCPUs (AMD EPYC 9755).", "single points in r²SCAN, with the search for lower states, in our DFT code (110 atoms): 237 s on 8 vCPUs (AMD EPYC 9755).", "the free atom in r²SCAN, in our DFT code (1 atoms): 25 s on 8 vCPUs (AMD EPYC).", "the free atom in r²SCAN+rVV10, in our DFT code (1 atoms): 38 s on 8 vCPUs (AMD EPYC).", "the free atom in PBEsol, in our DFT code (1 atoms): 18 s on 8 vCPUs (AMD EPYC).", "the free atom in HSE06, in our DFT code (1 atoms): 29 s on 8 vCPUs (AMD EPYC).", "the free atom in DD-PBE0, in our DFT code (1 atoms): 46 s on 8 vCPUs (AMD EPYC 9755).", "the guest's own crystal, relaxed in r²SCAN, in our DFT code (2 atoms): 18 s on 8 vCPUs (AMD EPYC).", "the guest's own crystal, relaxed in r²SCAN+rVV10, in our DFT code (2 atoms): 19 s on 8 vCPUs (AMD EPYC).", "the guest's own crystal, relaxed in PBEsol, in our DFT code (2 atoms): 13 s on 8 vCPUs (AMD EPYC)."]}